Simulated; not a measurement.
{"series": "Exchange of hydroxide, oxide or water for Cl⁻, and a proton, to give W(VI) with n × chloride, at a net charge of 0", "what_changes": "the number of ligands, n", "about": "These values are gathered from the members' own records, and the series may have further members that aren't given here. A pair of members is compared in the methods that have both. The methods disagree on it if two put it in opposite orders, each by more than any stated margin, and it's otherwise too close to tell if one is within that margin. Signs are counted likewise. A percentage is null where the mean size is within the margin. Agreement between methods doesn't show that they're right.", "quantities": [{"quantity": "log₁₀ K of exchange, with 12 outer waters", "methods_and_checks": ["Single points in def2-TZVPD and SMD water, with any CCSD(T) in a local approximation (DLPNO) and near its basis limit, on B3LYP-D4's structures and vibrations of the lowest forms that a learned potential proposed, at 25 °C. Any CCSD(T) has ωB97M-V's outer waters. All methods share their arrangements, which scatter by about 6 kJ/mol a solute, so small differences between members may be chance. We found too few measured constants of this sort to check it. As a rough guide, this is the check of our binding constants. Against 553 binding constants that were measured, or follow from measured constants, ωB97M-V's values with 12 outer waters were 2.5 powers of ten off on average (50% of their mean size), with a mean error of +1.8.", "The local approximation can err more for a metal's oxo ions than for other species. On seven such reactions it was within 0.04 eV of canonical CCSD(T) for four, and off by 1.0, 2.2 and 2.3 powers of ten for the rest, the last being for HMnO₄'s pKa with no outer waters, which it puts at −2.0 against the canonical −4.3 (about 50% off)."], "members": [{"member": "n = 1", "note": "[WO₂(OH)₂(H₂O)₂] + Cl⁻ + H⁺ ⇌ [WO₂Cl(OH)(H₂O)₂] + H₂O.", "ωB97M-V": -2.5, "PBE0-D3(BJ)": -2.9, "r²SCAN-D4": -4.2, "CCSD(T)": -0.2}, {"member": "n = 2", "note": "[WO₂Cl(OH)(H₂O)₂] + Cl⁻ + H⁺ ⇌ [WO₂Cl₂(H₂O)₂] + H₂O.", "ωB97M-V": -7.4, "PBE0-D3(BJ)": -8.2, "r²SCAN-D4": -9.9, "CCSD(T)": -4.9}], "agreement": {"margin": 0.5, "all methods": {"on_each_member's_sign": {"agree": 1, "disagree": 0, "too_close_to_tell": 1}, "on_each_pair's_order": {"agree": 1, "disagree": 0}}, "PBE0-D3(BJ) against ωB97M-V": {"on_each_member's_sign": {"agree": 2, "disagree": 0}, "on_each_pair's_order": {"agree": 1, "disagree": 0}, "mean_difference": -0.6, "mean_absolute_difference_as_percent_of_the_mean_size": 12.1, "mean_absolute_difference_in_changes_between_members_as_percent_of_their_mean_size": 8.2}, "r²SCAN-D4 against ωB97M-V": {"on_each_member's_sign": {"agree": 2, "disagree": 0}, "on_each_pair's_order": {"agree": 1, "disagree": 0}, "mean_difference": -2.1, "mean_absolute_difference_as_percent_of_the_mean_size": 42.4, "mean_absolute_difference_in_changes_between_members_as_percent_of_their_mean_size": 16.3}, "CCSD(T) against ωB97M-V": {"on_each_member's_sign": {"agree": 1, "disagree": 0, "too_close_to_tell": 1}, "on_each_pair's_order": {"agree": 1, "disagree": 0}, "mean_difference": 2.4, "mean_absolute_difference_as_percent_of_the_mean_size": 48.5, "mean_absolute_difference_in_changes_between_members_as_percent_of_their_mean_size": 4.1}}}, {"quantity": "log₁₀ K of exchange, with no outer waters", "methods_and_checks": ["Single points in def2-TZVPD and SMD water, with any CCSD(T) in a local approximation (DLPNO) and near its basis limit, on B3LYP-D4's structures and vibrations of the lowest forms that a learned potential proposed, at 25 °C. Each species' form was chosen by ωB97M-V, allowing for outer waters, and so needn't be its lowest without them, or in another method. We found too few measured constants of this sort to check it. As a rough guide, this is the check of our binding constants. Against 553 binding constants that were measured, or follow from measured constants, ωB97M-V's values with no outer waters were 9.3 powers of ten off on average (185% of their mean size), with a mean error of +9.3.", "The local approximation can err more for a metal's oxo ions than for other species. On seven such reactions it was within 0.04 eV of canonical CCSD(T) for four, and off by 1.0, 2.2 and 2.3 powers of ten for the rest, the last being for HMnO₄'s pKa with no outer waters, which it puts at −2.0 against the canonical −4.3 (about 50% off)."], "members": [{"member": "n = 1", "note": "[WO₂(OH)₂(H₂O)₂] + Cl⁻ + H⁺ ⇌ [WO₂Cl(OH)(H₂O)₂] + H₂O.", "ωB97M-V": 3.0, "PBE0-D3(BJ)": 6.3, "r²SCAN-D4": 4.8, "LC-ωPBE-D3(BJ)": 6.2, "CCSD(T)": 6.9}, {"member": "n = 2", "note": "[WO₂Cl(OH)(H₂O)₂] + Cl⁻ + H⁺ ⇌ [WO₂Cl₂(H₂O)₂] + H₂O.", "ωB97M-V": 0.7, "PBE0-D3(BJ)": 4.1, "r²SCAN-D4": 2.4, "LC-ωPBE-D3(BJ)": 3.9, "CCSD(T)": 4.9}], "agreement": {"margin": 0.5, "all methods": {"on_each_member's_sign": {"agree": 2, "disagree": 0}, "on_each_pair's_order": {"agree": 1, "disagree": 0}}, "PBE0-D3(BJ) against ωB97M-V": {"on_each_member's_sign": {"agree": 2, "disagree": 0}, "on_each_pair's_order": {"agree": 1, "disagree": 0}, "mean_difference": 3.35, "mean_absolute_difference_as_percent_of_the_mean_size": 181.1, "mean_absolute_difference_in_changes_between_members_as_percent_of_their_mean_size": 4.3}, "r²SCAN-D4 against ωB97M-V": {"on_each_member's_sign": {"agree": 2, "disagree": 0}, "on_each_pair's_order": {"agree": 1, "disagree": 0}, "mean_difference": 1.75, "mean_absolute_difference_as_percent_of_the_mean_size": 94.6, "mean_absolute_difference_in_changes_between_members_as_percent_of_their_mean_size": 4.3}, "LC-ωPBE-D3(BJ) against ωB97M-V": {"on_each_member's_sign": {"agree": 2, "disagree": 0}, "on_each_pair's_order": {"agree": 1, "disagree": 0}, "mean_difference": 3.2, "mean_absolute_difference_as_percent_of_the_mean_size": 173.0, "mean_absolute_difference_in_changes_between_members_as_percent_of_their_mean_size": 0.0}, "CCSD(T) against ωB97M-V": {"on_each_member's_sign": {"agree": 2, "disagree": 0}, "on_each_pair's_order": {"agree": 1, "disagree": 0}, "mean_difference": 4.05, "mean_absolute_difference_as_percent_of_the_mean_size": 218.9, "mean_absolute_difference_in_changes_between_members_as_percent_of_their_mean_size": 13.0}}}, {"quantity": "the product's shortest bond from the centre to that ligand, in Å", "methods_and_checks": ["B3LYP-D4 in C-PCM water, with no outer waters. Each species' form was chosen by ωB97M-V, allowing for outer waters, and so needn't be its lowest without them, or in another method."], "members": [{"member": "n = 1", "note": "In [WO₂Cl(OH)(H₂O)₂].", "B3LYP-D4": 2.411}, {"member": "n = 2", "note": "In [WO₂Cl₂(H₂O)₂].", "B3LYP-D4": 2.371}]}]}